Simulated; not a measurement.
{"molecule": "RuBr2(CO)3", "what": "The cross section and rate for the ionisation of dibromotricarbonylruthenium by electrons, with its polarisability, in the gas", "formula": "C3Br2O3Ru", "ligands": {"CO": "carbonyl"}, "about": "Each species is calculated as one molecule in vacuum, in its lowest form found. Molecules are chosen to fill series, and some have never been made.", "series": ["The ions of MBr2(CO)3, in the gas", "The ions of Ru(CO)3X2, in the gas", "The ions of RuBrₙ(CO)3, in the gas", "The ions of RuBr2(CO)ₙ, in the gas"], "method": {"structure": "The lowest form found of the neutral, a singlet, from starts that the learned potential OrbMol-v2 proposed. It was relaxed in ωB97X-D3(BJ), in PySCF.", "cross_section": "The binary-encounter-Bethe (BEB) model of Kim and Rudd (Phys. Rev. A 50, 3954), a formula with no fitted constant, on the binding and kinetic energies of Hartree–Fock orbitals from PySCF 2.15.1. Those are in def2-TZVP. The level with the largest share (50%) of the orbital that ωB97X-D3(BJ)'s ion lacks is moved to ωB97M-V's vertical ionisation energy, as is any that lies above that, and the others keep Hartree–Fock's energies, which are often too deep. The rates depend strongly on those levels, so they're rougher than the peak. It's the total over all the ions that a collision gives, but leaves out excitation followed by autoionisation. Orbitals of like energies are listed together. Atoms beyond Ne have that basis uncontracted, and SBKJC core potentials, after Huo and Kim (Chem. Phys. Lett. 319, 576). Ionisation from those cores is left out.", "on_G₀W₀'s_levels": "The same sum, on ωB97X-D3(BJ)'s orbitals in that basis, with their binding energies from PySCF's G₀W₀ (density-fitted, by analytic continuation), and with no level moved. Each estimates a band of the photoelectron spectrum, without spin–orbit coupling, though beyond about 20 eV a real band often breaks up into satellites. Levels that DFT puts deeper than 40 eV only keep DFT's energies, and are marked so. A level's make-up is Löwdin's, in the free atoms' orbitals.", "dipole_and_polarisability": "ωB97M-V without its VV10 term, in PySCF, with all electrons in x2c-TZVPPall and diffuse functions. The polarisability is the electronic part alone, from the dipole in small static fields."}, "checks_against_measurements": ["On 1 measured peak cross section of a transition metal's compound, BEB on Hartree–Fock's levels is off by 0.30 Å² (2.0%), but that is too few to judge. BEB on G₀W₀'s levels is off by 9.7%.", "The rates, and the cross sections away from the peak, aren't checked.", "On 23 measured first photoelectron bands of transition metals' compounds (mostly closed shells), G₀W₀ is off by a mean of 0.25 eV (2.6%) and at most 0.7 eV, which passes the limit of 5% that was set beforehand. Their deeper levels aren't checked.", "On 16 measured polarisabilities (of hydrides, halides, three metallocenes and OsO4), ωB97M-V is off by a mean of 0.31 Å³ (3.6%), which passes the limit of 6% that was set beforehand, as do its trends. It had no case like this one, so this counts as unchecked."], "vertical_ionisation_energy_eV": {"ωB97M-V": 9.27, "PBE0-D3(BJ)": 9.15, "r²SCAN-D4": 9.04, "B2GP-PLYP-D3(BJ)": 9.34}, "Hartree–Fock_orbitals_[binding_eV,kinetic_eV,electrons]": [[10.0, 21.5, 4], [10.3, 27.1, 2, "moved to the ionisation energy"], [10.8, 21.5, 2], [11.9, 22.9, 2], [12.1, 25.3, 2], [14.3, 60.7, 4], [14.5, 57.1, 2], [18.9, 54.6, 6], [19.4, 51.4, 6], [19.9, 51.5, 6], [23.6, 68.7, 6], [26.9, 13.9, 4], [42.9, 78.2, 6], [63.1, 59.7, 6], [90.5, 37.3, 2], [311.5, 436.1, 6], [563.8, 794.4, 6]], "BEB_cross_section_Å²": {"10 eV": 0.133, "12 eV": 1.32, "15 eV": 3.76, "20 eV": 7.41, "30 eV": 13.3, "50 eV": 18.3, "70 eV": 19.5, "100 eV": 19.1, "200 eV": 15.5, "500 eV": 9.32, "1000 eV": 5.71}, "its_peak": {"eV": 77, "Å²": 19.5}, "BEB_rate_coefficient_for_Maxwellian_electrons_m³_per_s": {"kT = 2 eV": {"value": 6.5e-16, "with_the_methods'_highest_and_lowest_ionisation_energies": [6.5e-16, 6.9e-16]}, "kT = 3 eV": {"value": 4.8e-15, "with_the_methods'_highest_and_lowest_ionisation_energies": [4.8e-15, 5e-15]}, "kT = 5 eV": {"value": 2.9e-14, "with_the_methods'_highest_and_lowest_ionisation_energies": [2.8e-14, 2.9e-14]}, "kT = 10 eV": {"value": 1.4e-13, "with_the_methods'_highest_and_lowest_ionisation_energies": [1.4e-13, 1.4e-13]}}, "on_G₀W₀'s_levels": {"G₀W₀_levels_[binding_eV,kinetic_eV,electrons,make-up]": [[9.4, 23.2, 4, "93% Br 4p"], [9.4, 31.6, 2, "80% Br 4p"], [10.1, 26.4, 2, "78% Br 4p"], [11.2, 26.7, 2, "76% Br 4p"], [11.4, 29.7, 2, "67% Br 4p"], [11.9, 56.0, 4, "68% Ru 4d"], [12.1, 49.7, 2, "60% Ru 4d, 25% Br 4p"], [17.1, 54.8, 12, "54% O 2p, 26% C 2p"], [17.6, 53.0, 6, "48% O 2p, 31% C 2p"], [20.3, 66.8, 6, "42% O 2p, 24% C 2s"], [23.0, 14.2, 4, "91% Br 4s"], [36.2, 79.4, 6, "57% O 2s"], [55.8, 60.1, 6, "98% Ru 4p", "DFT's"], [79.2, 37.5, 2, "94% Ru 4s", "DFT's"], [284.7, 435.3, 6, "99% C 1s", "DFT's"], [526.7, 793.7, 6, "100% O 1s", "DFT's"]], "BEB_cross_section_Å²": {"10 eV": 0.303, "12 eV": 1.81, "15 eV": 4.82, "20 eV": 9.27, "30 eV": 16.1, "50 eV": 21.6, "70 eV": 22.7, "100 eV": 22.2, "200 eV": 17.8, "500 eV": 10.6, "1000 eV": 6.48}, "its_peak": {"eV": 74, "Å²": 22.8}, "BEB_rate_coefficient_for_Maxwellian_electrons_m³_per_s": {"kT = 2 eV": 8.8e-16, "kT = 3 eV": 6.3e-15, "kT = 5 eV": 3.6e-14, "kT = 10 eV": 1.7e-13}, "agreement": "Its first level, at 9.38 eV, is within 1% of ωB97M-V's vertical ionisation energy without its spin–orbit shift. Its peak is 17% above that on Hartree–Fock's levels, and its rate at kT = 3 eV is 29% above theirs."}, "in_ωB97M-V": {"dipole_moment_D": 4.94, "mean_polarisability_Å³": 18.9}, "atoms_in_ωB97X-D3(BJ)_Å": "Ru 0.000 0.000 0.000; Br -0.205 -1.298 -2.063; Br -1.267 -1.683 1.243; C 1.671 -0.573 0.471; O 2.692 -0.969 0.757; C 0.740 1.369 -1.136; O 1.178 2.154 -1.819; C -0.137 1.050 1.610; O -0.222 1.645 2.565", "run_times": ["ωB97X-D3(BJ) relaxations of a neutral species, with its vibrations, and its single points in four functionals and with spin–orbit coupling, and its ions at that structure, its Hartree–Fock orbitals and its dipole in small fields, in PySCF (9 atoms): 2,213 s on 8 vCPUs (Intel Xeon).", "ωB97X-D3(BJ) single points of a neutral and its cation, with the neutral's Hartree–Fock orbitals and G0W0 levels, in PySCF (9 atoms): 494 s on 8 vCPUs (Intel Xeon)."]}